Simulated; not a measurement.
{"formula": "Hg2Ru2O7", "space_group": "Fd-3m", "property": "Bader charges", "method": {"name": "r²SCAN, with Bader's analysis of the density", "program": "our DFT code", "known_error": "In our tests on over 100 crystals, our DFT code's and VASP's mean charges of an element differed by 0.01 e in the median, and by about 0.3 e at most, in perchlorates, where our DFT code's match a calculation with all the electrons."}, "notes": ["Sites are numbered by element in the order of the structure's list, and are given only where an element's atoms differ by 0.05 e or more.", "A Bader charge is not an oxidation state: in a salt it's usually smaller, and in an alloy it also counts how the atoms share the space.", "Our own script averages the atoms' charges, and gives any maximum of the density on a bond between two like atoms of a non-metal or metalloid to those atoms.", "The values leave out spin–orbit coupling.", "The remaining notes are on the crystal's structure and ground state.", "The ground state's band edges weren't searched for again with spin–orbit coupling, so its gap with that may be too wide. The ground state's two gaps alone don't show whether spin–orbit coupling has inverted the bands.", "The magnetic orders were compared without spin–orbit coupling, which is strong on Ru, and can change which is lowest.", "r²SCAN can choose the wrong magnetic order, or give one to a crystal that really has none."], "caution": "The crystal's structure or ground state is in some doubt; see the notes after the results.", "structure": {"origin_choice": 2, "cell": {"a": 10.225}, "sites": [["Hg", "16c", 0, 0, 0], ["Ru", "16d", 0.5, 0.5, 0.5], ["O", "8a", 0.125, 0.125, 0.125], ["O", "48f", 0.4333, 0.125, 0.125]], "relaxed_in": "r²SCAN", "starting_structure": "a measured one from the Crystallography Open Database"}, "values": {"mean_charges_e": {"Hg": 1.15, "Ru": 2.17, "O": -0.95}, "charges_of_unlike_sites_e": {"O1": -0.91, "O2": -0.96}, "mean_basin_volumes_Å3": {"Hg": 17.4, "Ru": 9.7, "O": 11.3}}, "ground_state": {"method": "r²SCAN", "program": "our DFT code", "energy_above_hull_meV_per_atom": 0, "magnetic_order": "antiferromagnetic"}, "notes_on_the_results": {"notes": ["The remaining notes are on the crystal's structure and ground state.", "In its magnetic order, a distortion shifts atoms by up to 0.05 Å, which is averaged out in the structure that is given.", "Without a U, the gap in r²SCAN of a compound with moments on an open d shell can be several times too narrow."]}, "run_times": {"this_property": ["Our DFT code, r²SCAN single point with Bader charges (44 atoms, 245 k-points, spin-polarised): 3.5 min on 16 vCPUs (AMD EPYC)."]}}